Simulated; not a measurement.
{"formula": "CaWO4", "space_group": "I4_1/a", "property": "phonon spectrum", "method": {"name": "harmonic phonons by finite displacements in r²SCAN", "program": "The DFT code for the forces and phonopy 4.13 for the interpolation, with our own scripts for the force constants and sums", "known_error": "In our tests of r²SCAN on insulators without moments, the highest optical frequency at Γ, without any longitudinal shift, was typically 1.3% from the measured one (91 crystals) and the entropy at 298 K 1.2% (62), with nine in ten within about 6 and 4%, but one soft polar mode was 30% too low."}, "notes": ["The force constants are from frozen waves at 4 distinct wavevectors, on a superlattice that is at least 10 Å across.", "The LO–TO splitting is from Born charges and ε∞ found by perturbation theory with r²SCAN.", "The sums over the modes are given whether or not the crystal survives to each temperature, and leave out anharmonicity and thermal expansion.", "An instability between the calculated wavevectors could be missed, as could a weak one to a uniform strain.", "The Debye temperature is that of a Debye spectrum with the same mean frequency, and can lie far from the usual one, which rests on the sound waves.", "The dispersion's lines are in the reciprocal axes of the conventional cell, and run from Γ up to the wave that doubles the primitive cell. A point with * is interpolated, which is least sure for the lowest branches, and can make a real mode imaginary. At ζ = 0 the longitudinal modes have their shift for that direction.", "Wavevectors q are in the reciprocal axes of the conventional cell.", "The values leave out spin–orbit coupling.", "The remaining notes are on the crystal's structure and ground state.", "In a wide-gap oxide of Ti, V, Nb, Ta, Mo or W, the gap in r²SCAN is typically 0 to 15% below the measured edge of absorption, by our tests."], "structure": {"origin_choice": 2, "cell": {"a": 5.243, "c": 11.341}, "sites": [["Ca", "4a", 0, 0.25, 0.125], ["W", "4b", 0, 0.25, 0.625], ["O", "16f", 0.1535, 0.0087, 0.711]], "relaxed_in": "r²SCAN", "starting_structure": "a calculated one from the Materials Project"}, "values": {"has_imaginary_modes": false, "highest_frequency_cm-1": 931, "optical_frequencies_at_gamma_cm-1": [85, 119, 119, 144, 144, 177, 195, 195, 201, 201, 216, 223, 240, 271, 277, 277, 306, 306, 333, 333, 403, 406, 406, 436, 441, 785, 794, 794, 800, 800, 840, 920, 925], "frequencies_at_zone_boundary_cm-1": {"q = (0, 0, 1)": [55, 55, 79, 79, 88, 88, 157, 157, 181, 181, 203, 203, 207, 207, 219, 219, 227, 227, 346, 346, 349, 349, 375, 375, 406, 406, 432, 432, 781, 781, 813, 813, 868, 868, 924, 924], "q = (1/2, 0, 1/2)": [55, 70, 88, 105, 113, 116, 157, 160, 175, 175, 202, 203, 204, 222, 228, 245, 254, 278, 288, 324, 327, 365, 367, 391, 403, 414, 422, 422, 781, 788, 798, 813, 828, 895, 921, 929], "q = (1/2, 1/2, 0)": [77, 77, 99, 99, 106, 106, 162, 162, 188, 188, 195, 195, 211, 211, 227, 227, 273, 273, 312, 312, 346, 346, 385, 385, 393, 393, 418, 418, 791, 791, 808, 808, 850, 850, 928, 928]}, "dispersion_cm-1": {"(ζ, 0, 0)": {"ζ = 0": [0, 0, 0, 85, 119, 119, 144, 150, 177, 195, 195, 201, 216, 223, 240, 250, 271, 277, 277, 306, 333, 333, 363, 403, 406, 406, 436, 441, 785, 794, 800, 800, 840, 903, 920, 925], "ζ = 1/2*": [56, 67, 90, 104, 111, 117, 147, 157, 186, 189, 197, 202, 207, 212, 225, 249, 251, 259, 312, 324, 324, 368, 370, 392, 400, 406, 420, 426, 783, 790, 795, 810, 830, 895, 920, 929], "ζ = 1": [55, 55, 79, 79, 88, 88, 157, 157, 181, 181, 203, 203, 207, 207, 219, 219, 227, 227, 346, 346, 349, 349, 375, 375, 406, 406, 432, 432, 781, 781, 813, 813, 868, 868, 924, 924]}, "(ζ, ζ, 0)": {"ζ = 0": [0, 0, 0, 85, 119, 119, 144, 150, 177, 195, 195, 201, 216, 223, 240, 250, 271, 277, 277, 306, 333, 333, 363, 403, 406, 406, 436, 441, 785, 794, 800, 800, 840, 903, 920, 925], "ζ = 1/4*": [51, 54, 84, 100, 110, 116, 154, 165, 175, 189, 191, 192, 227, 227, 235, 250, 253, 283, 295, 306, 312, 352, 387, 388, 394, 406, 418, 436, 789, 797, 799, 808, 823, 891, 920, 930], "ζ = 1/2": [77, 77, 99, 99, 106, 106, 162, 162, 188, 188, 195, 195, 211, 211, 227, 227, 273, 273, 312, 312, 346, 346, 385, 385, 393, 393, 418, 418, 791, 791, 808, 808, 850, 850, 928, 928]}, "(0, 0, ζ)": {"ζ = 0": [0, 0, 0, 85, 119, 119, 144, 144, 179, 195, 195, 201, 201, 216, 223, 271, 277, 277, 306, 306, 322, 333, 333, 403, 406, 406, 441, 451, 794, 794, 800, 800, 840, 895, 920, 925], "ζ = 1/2*": [34, 34, 56, 85, 104, 104, 152, 152, 175, 185, 185, 209, 209, 221, 222, 239, 239, 251, 329, 335, 335, 345, 351, 391, 406, 406, 437, 444, 785, 785, 809, 809, 849, 886, 923, 925], "ζ = 1": [55, 55, 79, 79, 88, 88, 157, 157, 181, 181, 203, 203, 207, 207, 219, 219, 227, 227, 346, 346, 349, 349, 375, 375, 406, 406, 432, 432, 781, 781, 813, 813, 868, 868, 924, 924]}}, "density_of_states": {"bin_width_cm-1": 50, "percent_of_modes": [1, 9, 7, 14, 14, 6, 8, 9, 10, 0, 0, 0, 0, 0, 0, 7, 6, 3, 6]}, "mean_frequency_cm-1": 375, "mean_frequency_by_element_cm-1": {"Ca": 205, "W": 191, "O": 464}, "debye_temperature_of_the_mean_frequency_K": 719, "widest_gap_cm-1": 328, "branch_groups": [{"branches": 6, "range_cm-1": [0, 122], "kinetic_energy_percent": {"W": 76, "O": 19}}, {"branches": 22, "range_cm-1": [144, 451], "kinetic_energy_percent": {"O": 71, "Ca": 26}}, {"branches": 6, "range_cm-1": [779, 903], "kinetic_energy_percent": {"O": 89, "W": 11}}, {"branches": 2, "range_cm-1": [919, 931], "kinetic_energy_percent": {"O": 100}}], "zero_point_energy_meV_per_atom": 69.7, "vibrational_free_energy_meV_per_atom": {"50 K": 69, "100 K": 68, "200 K": 57, "298 K": 39, "600 K": -52, "1000 K": -226}, "vibrational_entropy_J_per_K_mol_atoms": {"50 K": 1.7, "100 K": 5.8, "200 K": 14.2, "298 K": 21.0, "600 K": 35.7, "1000 K": 47.7}, "isochoric_heat_capacity_J_per_K_mol_atoms": {"50 K": 3.5, "100 K": 8.8, "200 K": 15.3, "298 K": 18.7, "600 K": 22.7, "1000 K": 24.1}, "isochoric_specific_heat_at_298_K_J_per_g_K": 0.389, "mean_on_site_force_constant_N_per_m": {"Ca": 108, "W": 993, "O": 271}, "rms_displacement_along_one_axis_at_298_K_Å": {"Ca": 0.085, "W": 0.077, "O": 0.097}, "rms_displacement_along_one_axis_at_0_K_Å": {"Ca": 0.048, "W": 0.031, "O": 0.059}, "rms_displacement_by_axis_at_298_K_Å": {"Ca": {"c": 0.083, "perpendicular to c": 0.086}, "W": {"c": 0.087, "perpendicular to c": 0.071}, "O": {"c": 0.098, "perpendicular to c": 0.096}}}, "measured": ["The measured heat capacity is 19.02 J/(K·mol of atoms), at 298 K, by adiabatic calorimetry (Lyon and Westrum, The Journal of Chemical Physics, 1968).", "The measured standard entropy is 21.07 J/(K·mol of atoms), at 298 K, by adiabatic calorimetry (Lyon and Westrum, The Journal of Chemical Physics, 1968).", "The measured highest Raman-active phonon that isn't an LO mode is 910 cm⁻¹, by Raman scattering, on a single crystal (Frank et al., Crystals, 2019).", "A measured heat capacity is at constant pressure, and so tends to lie above one at constant volume. It also includes any share of the spins and of the conduction electrons.", "A measured entropy includes any share of the spins and of the conduction electrons, and what expansion adds, which a value at a fixed volume leaves out.", "A measured frequency includes anharmonicity, which a harmonic one leaves out, and a mode that the measurement doesn't see can lie higher.", "Measured: Debye temperature 348.1 K (tetragonal, 295 K, from elastic constants, Hill average of single-crystal elastic constants).", "Measured: Debye temperature 246.5 K (from elastic constants extrapolated to 0 K, counting 2 ions (Ca, WO4) per formula unit).", "Measured: Debye temperature 349.1 K (tetragonal, 293 K, from elastic constants, Hill average of single-crystal elastic constants).", "Measured: heat capacity 27.9 cal/(mol K) (292 to 322 K).", "Measured: heat capacity 113.3 J/(mol K), or 18.88 J/(K·mol of atoms) (tetragonal, 293 K).", "Measured: heat capacity 113.3 J/(mol K) (tetragonal, 293 K).", "Measured: highest zone-centre phonon 912 cm⁻¹ (scheelite, single crystal, Raman, Ag mode).", "Measured: highest zone-centre phonon 911 cm⁻¹ (room-temperature Raman scattering).", "Measured: highest zone-centre phonon 912 cm⁻¹ (scheelite, quoted from earlier observation).", "Measured: standard entropy 126.4 J/(mol K) (298.15 K, evaluated compilation).", "Measured: standard entropy 126 J/(mol K) (tetragonal)."], "ground_state": {"method": "r²SCAN", "program": "dft", "energy_above_hull_meV_per_atom": 0, "magnetic_order": "none"}, "notes_on_the_results": {"notes": ["The optical frequencies at Γ are without the shift of the longitudinal modes, which takes none above the highest.", "The zone's boundary is listed only where a wave doubles the cell. The softest mode there has 74% of its kinetic energy on W and 18% on O, and moves the atoms mostly perpendicular to c. W moves furthest.", "The remaining notes are on the crystal's structure and ground state.", "The crystal's relaxation began in space group C2/c with 12 atoms in the primitive cell, and ended within 0.03 Å of the higher symmetry of space group I4_1/a.", "An estimate puts this formula's other structure higher. It rests on a stored DFT result in the DFT code's r²SCAN+rVV10, shifted by a fit to the scale of the DFT code's r²SCAN. Only the shift depends on a structure that a learned potential relaxed."]}, "run_times": {"this_property": ["r²SCAN single point, 43 runs: from 12 s (12 atoms, 72 k-points) to 66 s (24 atoms, 36 k-points) on 4 vCPUs, summing to 30 min.", "r²SCAN DFPT permittivity and Born charges with their ground state (12 atoms, 75 k-points): 25 s on 16 vCPUs (AMD EPYC).", "phonopy, phonon spectrum and thermal properties from given force constants (12 atoms): 16 s on 4 vCPUs (Intel Xeon).", "phonopy, phonon density of states from given force constants (12 atoms): 8 s on 4 vCPUs (Intel Xeon).", "phonopy, phonon dispersion from given force constants (12 atoms): 1 s on 4 vCPUs (Intel Xeon).", "Together these used 2.1 vCPU-hours."]}}